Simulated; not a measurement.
{"formula": "Sc2GaGe2", "space_group": "P4/mbm", "property": "optical response and colour of a metal", "method": {"name": "r²SCAN", "program": "dft", "known_error": "In our tests on 21 metals, its reflectance near 633 nm missed the measured one by 4 percentage points in the median, but by 19 to 28 in copper, TiN and AuAl₂, and in an earlier test by 38 in VN."}, "notes": ["The spectrum is that of independent particles, without local fields or spin–orbit coupling. The free electrons' damping isn't calculated, but taken as 0.1 eV. The transitions between bands are smeared by 0.1 eV, and their lifetimes, which would smooth peaks and dips, are left out.", "A reflectance is a flat surface's at normal incidence, and the colour is that of its mirror reflection in daylight. They and ε are means over polarisations. The film is free-standing and has that mean ε, and the sunlight is AM1.5G. The sphere is far smaller than the wavelength, and a value for a range is a mean over photon energy. The dip is the lowest clear local minimum from 390 to 750 nm, and its place is only rough.", "The lowest plasmon is taken as the first energy at which ε₁ rises through zero with an ε₂ under 2, or under 5 if that zero is sharp. The strongest peak of energy loss can lie far higher. Over 8 eV ε₁ often grazes zero, so the plasmon can be many eV wide, and another zero could have counted. Its energy hasn't been tested against measurement."], "structure": {"cell": {"a": 6.811, "c": 3.983}, "sites": [["Sc", "4g", 0.1775, 0.6775, 0], ["Ga", "2b", 0, 0, 0.5], ["Ge", "4h", 0.372, 0.872, 0.5]], "relaxed_in": "r²SCAN", "starting_structure": "a calculated one from the Alexandria database"}, "values": {"unscreened_plasma_energy_of_free_electrons_eV": 3.79, "least_unscreened_plasma_energy_over_polarisations_eV": 3.59, "polarisation_of_plasmon_and_onset": "none, as they are those of the mean ε", "lowest_plasmon_eV": 15.87, "interband_onset_eV": null, "reflectance_percent": {"450 nm": 56, "550 nm": 56, "633 nm": 54, "650 nm": 54}, "permittivity_at_633_nm": {"ε1": 6.2, "ε2": 24}, "dip_in_reflectance": {"wavelength_nm": 500, "reflectance_percent": 53}, "interband_ε2": {"0.5 eV": 46, "0.75 eV": 43, "1 eV": 32, "1.25 eV": 26, "1.5 eV": 26, "2 eV": 24, "3 eV": 20, "5 eV": 10}, "colour_CIELAB": {"L*": 79, "a*": 1, "b*": -1, "C*": 1}, "sunlight_absorbed_by_an_opaque_piece_percent": 43, "daylight_through_a_10_nm_film_percent": 17, "width_of_hyperbolic_range_eV": 0.0, "absorption_of_a_small_sphere_in_water_um2_per_um3": {"400 to 700 nm": 11, "700 to 1350 nm": 4.6}, "mean_interband_ε2_from_800_to_2500_nm": 34}, "ground_state": {"method": "r²SCAN", "program": "dft", "energy_above_hull_meV_per_atom": 60, "magnetic_order": "none"}, "notes_on_the_results": {"notes": ["The free electrons' plasma energy is 3.79 eV (3.9 across c and 3.6 along c). The mean ε₁ first rises through zero at 0.92 eV, but with an ε₂ of 35 that is too damped to count as a plasmon. The lowest zero that is sharp, or has little loss, is the plasmon at 15.87 eV.", "The mean ε₂ of the transitions between bands is already over 1 at 0.3 eV, the lowest energy that is looked at, so no onset is given. A clear window, in which it stays under 1 just above the plasmon, is looked for only where the plasmon lies under 5 eV.", "At 633 nm, by axis, ε is 9.5 + 26i across c and −0.25 + 20i along c.", "The absorption of a small sphere of it in water has no strong, clear peak between 0.5 and 5 eV, but rises to 49 μm² per μm³ by 5 eV. The sphere's plasmon needs ε₁ near −3.5 and a small ε₂.", "From 3.00 eV to 4.81 eV, ε₁ is negative for one polarisation and positive for another, and that is the widest of several such stretches. But to count as hyperbolic it has to be larger in size than ε₂ in both, and no such range is 0.05 eV wide. Within that stretch it comes nearest at 4.48 eV, where ε is −6.0 + 9.8i across c and 2.9 + 11i along c."]}, "run_times": {"this_property": ["r²SCAN single point with independent-particle optics (10 atoms, 350 k-points, 175-point k-mesh for the optics, 139 bands, k·p interpolation between the k-points): 68 s on 4 vCPUs (Intel Xeon)."]}}